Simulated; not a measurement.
{"formula": "Ir2VGa", "space_group": "I4/mmm", "property": "optical response and colour of a metal", "method": {"name": "r²SCAN", "program": "dft", "known_error": "In our tests on 21 metals, its reflectance near 633 nm missed the measured one by 4 percentage points in the median, but by 19 to 28 in copper, TiN and AuAl₂, and in an earlier test by 38 in VN."}, "notes": ["The spectrum is that of independent particles, without local fields or spin–orbit coupling. The free electrons' damping isn't calculated, but taken as 0.1 eV. The transitions between bands are smeared by 0.1 eV, and their lifetimes, which would smooth peaks and dips, are left out.", "A reflectance is a flat surface's at normal incidence, and the colour is that of its mirror reflection in daylight. They and ε are means over polarisations. The film is free-standing and has that mean ε, and the sunlight is AM1.5G. The sphere is far smaller than the wavelength, and a value for a range is a mean over photon energy.", "These are the figures of the magnetic order that is given, and can change much with that order. The plasma energy and colour can be far off if the moments are false. Its magnetic order, with its orbitals, has less symmetry than the structure, and so adds to any difference between polarisations. Domains, or warmth, would average that part out.", "The lowest plasmon is taken as the first energy at which ε₁ rises through zero with an ε₂ under 2, or under 5 if that zero is sharp. The strongest peak of energy loss can lie far higher. Over 8 eV ε₁ often grazes zero, so the plasmon can be many eV wide, and another zero could have counted. Its energy hasn't been tested against measurement.", "The remaining notes are on the crystal's structure and ground state.", "r²SCAN can give a metal moments that are too large, or that the real one lacks, and can choose the wrong order."], "caution": "The crystal's structure or ground state is in some doubt; see the notes after the results.", "structure": {"cell": {"a": 3.966, "c": 7.046}, "sites": [["Ir", "4d", 0, 0.5, 0.25], ["V", "2a", 0, 0, 0], ["Ga", "2b", 0, 0, 0.5]], "relaxed_in": "r²SCAN", "starting_structure": "a calculated one from the Alexandria database"}, "values": {"unscreened_plasma_energy_of_free_electrons_eV": 3.77, "least_unscreened_plasma_energy_over_polarisations_eV": 2.65, "polarisation_of_plasmon_and_onset": "along c", "lowest_plasmon_eV": 14.3, "interband_onset_eV": null, "reflectance_percent": {"450 nm": 61, "550 nm": 56, "633 nm": 54, "650 nm": 54}, "permittivity_at_633_nm": {"ε1": 18, "ε2": 29}, "interband_ε2": {"0.5 eV": 52, "0.75 eV": 33, "1 eV": 21, "1.25 eV": 19, "1.5 eV": 21, "2 eV": 29, "3 eV": 32, "5 eV": 9.8}, "colour_CIELAB": {"L*": 80, "a*": 0, "b*": -4, "C*": 4}, "sunlight_absorbed_by_an_opaque_piece_percent": 43, "daylight_through_a_10_nm_film_percent": 13, "width_of_hyperbolic_range_eV": 0.0, "absorption_of_a_small_sphere_in_water_um2_per_um3": {"400 to 700 nm": 6.6, "700 to 1350 nm": 3.6}, "mean_interband_ε2_from_800_to_2500_nm": 27}, "ground_state": {"method": "r²SCAN", "program": "dft", "energy_above_hull_meV_per_atom": 8, "magnetic_order": "ferromagnetic"}, "notes_on_the_results": {"notes": ["The free electrons' plasma energy is 3.77 eV (2.6 across c and 5.3 along c). The plasmon is given for light polarised along c, where the crystal conducts best. That polarisation's ε₁ first rises through zero at 1.37 eV, but with an ε₂ of 17 that is too damped to count as a plasmon. The lowest zero that is sharp, or has little loss, is the plasmon at 14.30 eV.", "Up to 8 eV, the mean ε₂ of the transitions between bands has a local peak of 37 at 2.6 eV. For light polarised along c, the ε₂ of the transitions between bands is already over 1 at 0.3 eV, the lowest energy that is looked at, so no onset is given. A clear window, in which it stays under 1 just above the plasmon, is looked for only where the plasmon lies under 5 eV.", "At 633 nm, depending on the polarisation, it reflects 57% across c and 49% along c, a contrast of 8 points.", "The absorption of a small sphere of it in water has no strong, clear peak between 0.5 and 5 eV, but rises to 55 μm² per μm³ by 5 eV. The sphere's plasmon needs ε₁ near −3.5 and a small ε₂.", "From 0.41 eV to 1.36 eV, ε₁ is negative for one polarisation and positive for another, and that is the widest of several such stretches. But to count as hyperbolic it has to be larger in size than ε₂ in both, and no such range is 0.05 eV wide. Within that stretch it comes nearest at 0.99 eV, where ε is 18 + 21i across c and −22 + 25i along c.", "The remaining notes are on the crystal's structure and ground state.", "In its magnetic order, a distortion shifts atoms by up to 0.03 Å, which is averaged out in the structure that is given."]}, "run_times": {"this_property": ["r²SCAN single point with independent-particle optics (8 atoms, 1,944 k-points, 127 bands, k·p interpolation between the k-points, spin-polarised): 70 s on 16 vCPUs (AMD EPYC)."]}}